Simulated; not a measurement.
{"formula": "K3Li2RuF9", "space_group": "P-3m1", "property": "effective masses", "method": {"name": "r²SCAN without spin–orbit coupling or phonons, as the bare bands' conductivity masses, averaged over each edge's carriers at 300 K", "program": "The DFT code and BoltzTraP2 26.3.1"}, "notes": ["A carrier's mass is the harmonic mean over directions.", "The distance to the next band is the least at one k-point, among the states within 0.1 eV of the edge.", "A density-of-states mass is that of one band with both spins which would hold as many carriers.", "The moments are held in their order, which a real crystal may have lost at 300 K. Another order, even of nearly the same energy, can halve or double a heavy mass.", "Values are capped at 50 mₑ. A heavier mass is only rough, and the interpolation's noise can make it far too light.", "The remaining notes are on the crystal's structure and ground state.", "r²SCAN can choose the wrong magnetic order, or give one to a crystal that really has none."], "caution": "Some of these results are doubtful; see the notes after them.", "structure": {"cell": {"a": 5.717, "c": 7.113}, "sites": [["K", "1a", 0, 0, 0], ["K", "2d", "1/3", "2/3", 0.2967], ["Li", "2d", "1/3", "2/3", 0.8848], ["Ru", "1b", 0, 0, 0.5], ["F", "3e", 0.5, 0, 0], ["F", "6i", 0.1615, 0.8385, 0.6506]], "relaxed_in": "r²SCAN", "starting_structure": "a calculated one from the Alexandria database"}, "values": {"electron_mass_mₑ": "over 50", "electron_masses_by_direction_mₑ": {"in the ab plane": 35, "along c": "over 50"}, "electron_density_of_states_mass_mₑ": 25, "effective_density_of_conduction_states_at_300_K_per_cm3": 3.1e+21, "conduction_bottom_at": "Γ", "distance_to_the_next_conduction_band_of_its_spin_eV": 0.0, "distance_to_the_conduction_bottom_of_the_other_spin_eV": 1.83, "hole_mass_mₑ": 27, "hole_masses_by_direction_mₑ": {"in the ab plane": 18, "along c": "over 50"}, "hole_density_of_states_mass_mₑ": 15, "effective_density_of_valence_states_at_300_K_per_cm3": 1.4e+21, "valence_top_at": "K", "distance_to_the_next_valence_band_of_its_spin_eV": 1.46, "distance_to_the_valence_top_of_the_other_spin_eV": 0.74}, "ground_state": {"method": "r²SCAN", "program": "dft", "energy_above_hull_meV_per_atom": 22, "magnetic_order": "ferromagnetic", "kind_of_order_is_decided_in_this_method": false}, "notes_on_the_results": {"notes": ["Electrons, whose edge lies at Γ: 35.4 mₑ in the ab plane and 290 along c, with a harmonic mean of 50. Their density-of-states mass, that of one band with both spins which would hold as many carriers as all their valleys do, is 24.7 mₑ. Two bands of one spin meet at the edge, to within 5 meV. The other spin's edge lies about 1.83 eV higher.", "Holes, whose edge lies at K: 18.2 mₑ in the ab plane and 1400 along c, with a harmonic mean of 27.1. Their density-of-states mass, that of one band with both spins which would hold as many carriers as all their valleys do, is 14.7 mₑ. At the edge's own wavevector, the next band of its spin lies 1.89 eV lower. Among the states within 0.1 eV of the edge, that vertical distance falls to about 1.46 eV. The other spin's edge lies about 0.74 eV lower.", "The gap of these bands, 0.63 eV, is well under HSE06's, 2.44, so their edges may be other states than the real ones, or have other shapes.", "The remaining notes are on the crystal's structure and ground state.", "The magnetic order is undecided, since the lowest states are too close to rank with confidence.", "Without a U, the gap in r²SCAN of a compound with moments on an open d shell can be several times too narrow.", "The ground state leaves out spin–orbit coupling, which is strong on Ru, and can change or remove the moments, and with them the order and any gap."], "on_the_method": {"known_error": "We have no test on magnets or on bands as narrow as its electrons' and holes', whose masses depend strongly on the functional, and whose real carriers often hop as small polarons."}}, "run_times": {"this_property": ["r²SCAN single point with band energies, 4 runs (15 atoms, 288 k-points, spin-polarised): from 16 s (bands at 38 k-points) to 68 s (bands at 320 k-points) on 16 vCPUs (Intel Xeon), summing to 2.7 min.", "BoltzTraP2, band interpolation and Boltzmann transport (15 atoms, 3 bands, 67 irreducible k-points): 3 s on 4 vCPUs (AMD EPYC).", "Together these used 43 vCPU-minutes."]}}